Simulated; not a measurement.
{"series": "Capture at the (+1/0) level of La_Hf in Hf₀.₅Zr₀.₅O₂ in hafnia's polar orthorhombic form, with Hf and Zr in alternate (001) planes, alone and with a neighbouring defect", "what_changes": "the neighbour", "about": "These values are gathered from the members' own records, and the series may have further members that aren't given here. A pair of members is compared in the methods that have both. The methods disagree on it if two put it in opposite orders, each by more than any stated margin, and it's otherwise too close to tell if one is within that margin. Signs are counted likewise. A percentage is null where the mean size is within the margin. Agreement between methods doesn't show that they're right.", "quantities": [{"quantity": "the level above the valence band, in eV", "methods_and_checks": ["DFT, in supercells of 120 to 224 sites, with the screened hybrid HSE06, r²SCAN with 1/ε∞ of exact exchange (DD-r²SCAN), the middle-range hybrid HISS and plain r²SCAN. Each has its own band edges and its own curves, along the line between the two charges' minima. A small v is a vacancy. HSE06's levels passed their lab check, missing 55 measured ones, mostly in Si, Ge and GaN, by 0.13 eV on average (10% of the gap), while HISS's and r²SCAN's failed it. HSE06's differences within a host missed by 0.14 eV, nearly their own mean size, its only three in oxides were about 0.4 eV too shallow, and no gate oxide or silicon nitride was checked."], "members": [{"member": "La_Hf", "note": "Its own record has further notes. The search for starts, in HSE06 or r²SCAN, met a state well under its own lowest La_Hf(+1), at this charge or another, in which the host had rearranged further or another defect had formed. That state wasn't taken as a start. The search for starts, in HSE06 or r²SCAN, met a state well under its own lowest La_Hf(0), at this charge or another, in which the host had rearranged further or another defect had formed. That state wasn't taken as a start.", "HSE06": 0.63, "r²SCAN": 0.05}, {"member": "La_Hf–v_O", "note": "It lies on site 2 of O's 4 kinds (2 Hf and 1 Zr at a mean 2.11 Å in the crystal).", "HSE06": 3.92, "DD-r²SCAN": 4.25, "HISS": 4.54, "r²SCAN": 3.13}, {"member": "La_Hf–H_i", "note": "Its own record has further notes. The search for starts, in HSE06 or r²SCAN, met a state well under its own lowest La_Hf–H_i(+1), at this charge or another, in which the host had rearranged further or another defect had formed. That state wasn't taken as a start.", "HSE06": 0.66, "DD-r²SCAN": 1.02, "HISS": 1.08, "r²SCAN": 0.06}, {"member": "C_O–La_Hf", "note": "0 is never the stable charge. Its own record has further notes.", "HSE06": 3.24, "DD-r²SCAN": 3.45, "HISS": 3.79, "r²SCAN": 2.28}, {"member": "La_Hf–N_O", "note": "It lies on site 4 of O's 4 kinds (2 Hf and 2 Zr at a mean 2.19 Å in the crystal). +1 is never the stable charge. Its own record has further notes. In La_Hf–N_O(+1), N has left its site.", "HSE06": 1.93, "DD-r²SCAN": 2.32, "HISS": 2.53, "r²SCAN": 1.13}, {"member": "F_O–La_Hf", "note": "It lies on site 1 of O's 4 kinds (1 Hf and 2 Zr at a mean 2.11 Å in the crystal). Its own record has further notes. The search for starts, in HSE06 or r²SCAN, met a state well under its own lowest F_O–La_Hf(+1), at this charge or another, in which the host had rearranged further or another defect had formed. That state wasn't taken as a start.", "HSE06": 0.62, "DD-r²SCAN": 0.98, "HISS": 1.04, "r²SCAN": 0.03}, {"member": "La_Hf–Mg_Hf", "note": "Its own record has further notes. It's outside the gap in r²SCAN. The search for starts, in HSE06 or r²SCAN, met a state well under its own lowest La_Hf–Mg_Hf(+1), at this charge or another, in which the host had rearranged further or another defect had formed. That state wasn't taken as a start. The search for starts, in HSE06 or r²SCAN, met a state well under its own lowest La_Hf–Mg_Hf(0), at this charge or another, in which the host had rearranged further or another defect had formed. That state wasn't taken as a start.", "HSE06": 0.59, "DD-r²SCAN": 0.95, "r²SCAN": -0.01}, {"member": "Al_Hf–La_Hf", "note": "Its own record has further notes. It's outside the gap in r²SCAN. The search for starts, in HSE06 or r²SCAN, met a state well under its own lowest Al_Hf–La_Hf(+1), at this charge or another, in which the host had rearranged further or another defect had formed. That state wasn't taken as a start.", "HSE06": 0.54, "DD-r²SCAN": 0.95, "HISS": 1.05, "r²SCAN": -0.08}, {"member": "Al_Zr–La_Hf", "note": "Its own record has further notes. Its +1 is a form that was reached from a neighbouring charge, 0.49 eV (9% of the gap) under the search's, and other members may have such a form uncounted. The search for starts, in HSE06 or r²SCAN, met a state well under its own lowest Al_Zr–La_Hf(+1), at this charge or another, in which the host had rearranged further or another defect had formed. That state wasn't taken as a start.", "DD-r²SCAN": 1.41, "HISS": 1.53, "r²SCAN": 0.44}, {"member": "La_Hf–Si_Hf", "note": "Its own record has further notes. It's outside the gap in r²SCAN. The search for starts, in HSE06 or r²SCAN, met a state well under its own lowest La_Hf–Si_Hf(+1), at this charge or another, in which the host had rearranged further or another defect had formed. That state wasn't taken as a start. The search for starts, in HSE06 or r²SCAN, met a state well under its own lowest La_Hf–Si_Hf(0), at this charge or another, in which the host had rearranged further or another defect had formed. That state wasn't taken as a start.", "HSE06": 0.62, "HISS": 0.99, "r²SCAN": -0.02}, {"member": "La_Hf–Sc_Hf", "note": "Its own record has further notes. It's outside the gap in r²SCAN. The search for starts, in HSE06 or r²SCAN, met a state well under its own lowest La_Hf–Sc_Hf(+1), at this charge or another, in which the host had rearranged further or another defect had formed. That state wasn't taken as a start.", "HSE06": 0.49, "DD-r²SCAN": 0.88, "HISS": 0.98, "r²SCAN": -0.09}, {"member": "Ga_Hf–La_Hf", "note": "Its own record has further notes. It's outside the gap in r²SCAN. The search for starts, in HSE06 or r²SCAN, met a state well under its own lowest Ga_Hf–La_Hf(+1), at this charge or another, in which the host had rearranged further or another defect had formed. That state wasn't taken as a start.", "HSE06": 0.54, "DD-r²SCAN": 0.92, "HISS": 0.99, "r²SCAN": -0.03}, {"member": "La_Hf–Sr_Hf", "note": "Its own record has further notes. The search for starts, in HSE06 or r²SCAN, met a state well under its own lowest La_Hf–Sr_Hf(+1), at this charge or another, in which the host had rearranged further or another defect had formed. That state wasn't taken as a start.", "HSE06": 0.65, "DD-r²SCAN": 1.03, "HISS": 1.13, "r²SCAN": 0.03}, {"member": "La_Hf–Y_Hf", "note": "Its own record has further notes. The search for starts, in HSE06 or r²SCAN, met a state well under its own lowest La_Hf–Y_Hf(+1), at this charge or another, in which the host had rearranged further or another defect had formed. That state wasn't taken as a start.", "HSE06": 0.63, "DD-r²SCAN": 0.98, "r²SCAN": 0.01}, {"member": "La_Hf–Y_Zr", "note": "Its own record has further notes. The search for starts, in HSE06 or r²SCAN, met a state well under its own lowest La_Hf–Y_Zr(+1), at this charge or another, in which the host had rearranged further or another defect had formed. That state wasn't taken as a start.", "HISS": 1.04, "r²SCAN": 0.01}, {"member": "La_Hf–La_Hf", "note": "Its own record has further notes.", "HSE06": 0.65, "r²SCAN": 0.06}, {"member": "La_Hf–La_Zr", "note": "Its own record has further notes.", "HSE06": 0.65, "DD-r²SCAN": 1.02, "r²SCAN": 0.05}, {"member": "La_Hf–Ta_Hf", "note": "Its own record has further notes. The search for starts, in HSE06 or r²SCAN, met a state well under its own lowest La_Hf–Ta_Hf(+1), at this charge or another, in which the host had rearranged further or another defect had formed. That state wasn't taken as a start.", "HSE06": 0.62, "DD-r²SCAN": 0.98, "HISS": 1.04, "r²SCAN": 0.02}, {"member": "La_Hf–W_Hf", "HSE06": 3.26, "DD-r²SCAN": 3.53, "HISS": 3.62, "r²SCAN": 2.63}]}, {"quantity": "the mean of the two charges' relaxation energies, in eV", "methods_and_checks": ["DFT, in supercells of 120 to 224 sites, with the screened hybrid HSE06, r²SCAN with 1/ε∞ of exact exchange (DD-r²SCAN), the middle-range hybrid HISS and plain r²SCAN. Each has its own band edges and its own curves, along the line between the two charges' minima. A small v is a vacancy. These missed their lab check: 20 in HSE06, mostly in GaN, were too large by 0.17 eV on average (53% of their mean), as an offset and not a factor, though changes within a host were good to 28%."], "members": [{"member": "La_Hf", "note": "Its own record has further notes. HSE06's, DD-r²SCAN's, HISS's and r²SCAN's rest on an extended curve.", "HSE06": 1.24, "HISS": 1.4}, {"member": "La_Hf–v_O", "note": "It lies on site 2 of O's 4 kinds (2 Hf and 1 Zr at a mean 2.11 Å in the crystal).", "HSE06": 1.08, "DD-r²SCAN": 1.11, "HISS": 1.16}, {"member": "La_Hf–H_i", "note": "Its own record has further notes. HSE06's, DD-r²SCAN's and r²SCAN's rest on an extended curve.", "HSE06": 1.33, "DD-r²SCAN": 1.41}, {"member": "C_O–La_Hf", "note": "0 is never the stable charge. Its own record has further notes. HSE06's, DD-r²SCAN's, HISS's and r²SCAN's rest on an extended curve.", "HSE06": 2.3, "DD-r²SCAN": 2.42, "HISS": 2.56, "r²SCAN": 2.1}, {"member": "La_Hf–N_O", "note": "It lies on site 4 of O's 4 kinds (2 Hf and 2 Zr at a mean 2.19 Å in the crystal). +1 is never the stable charge. Its own record has further notes. In La_Hf–N_O(+1), N has left its site.", "HISS": 1.7, "r²SCAN": 1.35}, {"member": "F_O–La_Hf", "note": "It lies on site 1 of O's 4 kinds (1 Hf and 2 Zr at a mean 2.11 Å in the crystal). Its own record has further notes. HSE06's, DD-r²SCAN's and r²SCAN's rest on an extended curve.", "HSE06": 1.33, "DD-r²SCAN": 1.41, "HISS": 1.53}, {"member": "La_Hf–Mg_Hf", "note": "Its own record has further notes. HSE06's, DD-r²SCAN's and r²SCAN's rest on an extended curve.", "DD-r²SCAN": 1.38, "r²SCAN": 1.03}, {"member": "Al_Hf–La_Hf", "note": "Its own record has further notes. HSE06's, DD-r²SCAN's and r²SCAN's rest on an extended curve.", "HSE06": 1.18, "DD-r²SCAN": 1.24, "HISS": 1.37}, {"member": "Al_Zr–La_Hf", "note": "Its own record has further notes. Its +1 is a form that was reached from a neighbouring charge, 0.49 eV (9% of the gap) under the search's, and other members may have such a form uncounted. HSE06's, DD-r²SCAN's and r²SCAN's rest on an extended curve.", "HSE06": 1.38, "DD-r²SCAN": 1.43}, {"member": "La_Hf–Si_Hf", "note": "Its own record has further notes. HSE06's, DD-r²SCAN's, HISS's and r²SCAN's rest on an extended curve."}, {"member": "La_Hf–Sc_Hf", "note": "Its own record has further notes. HSE06's, DD-r²SCAN's and r²SCAN's rest on an extended curve.", "HSE06": 1.12, "DD-r²SCAN": 1.23, "HISS": 1.36}, {"member": "Ga_Hf–La_Hf", "note": "Its own record has further notes. HSE06's, DD-r²SCAN's and r²SCAN's rest on an extended curve.", "HSE06": 1.3, "DD-r²SCAN": 1.28, "HISS": 1.38}, {"member": "La_Hf–Sr_Hf", "note": "Its own record has further notes. HSE06's and r²SCAN's rest on an extended curve.", "HSE06": 1.21, "DD-r²SCAN": 1.26, "HISS": 1.4}, {"member": "La_Hf–Y_Hf", "note": "Its own record has further notes. HSE06's, DD-r²SCAN's and r²SCAN's rest on an extended curve.", "HSE06": 1.3, "DD-r²SCAN": 1.33}, {"member": "La_Hf–Y_Zr", "note": "Its own record has further notes. HSE06's, DD-r²SCAN's and r²SCAN's rest on an extended curve.", "HSE06": 1.22, "DD-r²SCAN": 1.27, "HISS": 1.38}, {"member": "La_Hf–La_Hf", "note": "Its own record has further notes. r²SCAN's rests on an extended curve.", "HSE06": 1.22}, {"member": "La_Hf–La_Zr", "note": "Its own record has further notes. HSE06's, DD-r²SCAN's and r²SCAN's rest on an extended curve.", "HSE06": 1.34, "DD-r²SCAN": 1.41, "HISS": 1.52}, {"member": "La_Hf–Ta_Hf", "note": "Its own record has further notes. HSE06's, DD-r²SCAN's, HISS's and r²SCAN's rest on an extended curve.", "DD-r²SCAN": 1.41, "HISS": 1.56}, {"member": "La_Hf–W_Hf", "DD-r²SCAN": 0.99, "HISS": 1.05}]}, {"quantity": "the classical barrier to capturing an electron, in eV, where the level is in the gap and the curves give one under 2.5", "methods_and_checks": ["DFT, in supercells of 120 to 224 sites, with the screened hybrid HSE06, r²SCAN with 1/ε∞ of exact exchange (DD-r²SCAN), the middle-range hybrid HISS and plain r²SCAN. Each has its own band edges and its own curves, along the line between the two charges' minima. A small v is a vacancy. These missed their lab check: half of 16 in HSE06 were 0.12 to 2.3 eV where the measured activation energy is under 0.09, so a high one doesn't show that the real capture is slow."], "members": [{"member": "La_Hf", "note": "Its own record has further notes. HSE06's rests on an extended curve."}, {"member": "La_Hf–v_O", "note": "It lies on site 2 of O's 4 kinds (2 Hf and 1 Zr at a mean 2.11 Å in the crystal). DD-r²SCAN's and r²SCAN's rest on an extended curve.", "r²SCAN": 0.03}, {"member": "La_Hf–H_i", "note": "Its own record has further notes."}, {"member": "C_O–La_Hf", "note": "0 is never the stable charge. Its own record has further notes. HSE06's, DD-r²SCAN's, HISS's and r²SCAN's rest on an extended curve.", "HSE06": 0.07, "DD-r²SCAN": 0.02, "HISS": 0.07, "r²SCAN": 0.07}, {"member": "La_Hf–N_O", "note": "It lies on site 4 of O's 4 kinds (2 Hf and 2 Zr at a mean 2.19 Å in the crystal). +1 is never the stable charge. Its own record has further notes. In La_Hf–N_O(+1), N has left its site."}, {"member": "F_O–La_Hf", "note": "It lies on site 1 of O's 4 kinds (1 Hf and 2 Zr at a mean 2.11 Å in the crystal). Its own record has further notes."}, {"member": "La_Hf–Mg_Hf", "note": "Its own record has further notes. HSE06's, DD-r²SCAN's and HISS's rest on an extended curve."}, {"member": "Al_Hf–La_Hf", "note": "Its own record has further notes. HSE06's is over 2.5."}, {"member": "Al_Zr–La_Hf", "note": "Its own record has further notes. Its +1 is a form that was reached from a neighbouring charge, 0.49 eV (9% of the gap) under the search's, and other members may have such a form uncounted."}, {"member": "La_Hf–Si_Hf", "note": "Its own record has further notes. HSE06's and HISS's rest on an extended curve."}, {"member": "La_Hf–Sc_Hf", "note": "Its own record has further notes. HSE06's is over 2.5."}, {"member": "Ga_Hf–La_Hf", "note": "Its own record has further notes."}, {"member": "La_Hf–Sr_Hf", "note": "Its own record has further notes. HSE06's rests on an extended curve."}, {"member": "La_Hf–Y_Hf", "note": "Its own record has further notes."}, {"member": "La_Hf–Y_Zr", "note": "Its own record has further notes. HSE06's rests on an extended curve."}, {"member": "La_Hf–La_Hf", "note": "Its own record has further notes. DD-r²SCAN's rests on an extended curve."}, {"member": "La_Hf–La_Zr", "note": "Its own record has further notes. r²SCAN's rests on an extended curve."}, {"member": "La_Hf–Ta_Hf", "note": "Its own record has further notes."}, {"member": "La_Hf–W_Hf", "note": "HSE06's, DD-r²SCAN's, HISS's and r²SCAN's rest on an extended curve."}]}, {"quantity": "the classical barrier to capturing a hole, in eV, where the level is in the gap and the curves give one under 2.5", "methods_and_checks": ["DFT, in supercells of 120 to 224 sites, with the screened hybrid HSE06, r²SCAN with 1/ε∞ of exact exchange (DD-r²SCAN), the middle-range hybrid HISS and plain r²SCAN. Each has its own band edges and its own curves, along the line between the two charges' minima. A small v is a vacancy. These missed their lab check: half of 16 in HSE06 were 0.12 to 2.3 eV where the measured activation energy is under 0.09, so a high one doesn't show that the real capture is slow."], "members": [{"member": "La_Hf", "note": "Its own record has further notes. HSE06's, DD-r²SCAN's, HISS's and r²SCAN's rest on an extended curve.", "HSE06": 0.06, "DD-r²SCAN": 0.01, "HISS": 0.01}, {"member": "La_Hf–v_O", "note": "It lies on site 2 of O's 4 kinds (2 Hf and 1 Zr at a mean 2.11 Å in the crystal)."}, {"member": "La_Hf–H_i", "note": "Its own record has further notes. HSE06's, DD-r²SCAN's and r²SCAN's rest on an extended curve.", "HSE06": 0.06, "DD-r²SCAN": 0.01, "HISS": 0.02}, {"member": "C_O–La_Hf", "note": "0 is never the stable charge. Its own record has further notes. HSE06's is not found, as the level stops moving."}, {"member": "La_Hf–N_O", "note": "It lies on site 4 of O's 4 kinds (2 Hf and 2 Zr at a mean 2.19 Å in the crystal). +1 is never the stable charge. Its own record has further notes. In La_Hf–N_O(+1), N has left its site.", "HSE06": 0.05, "r²SCAN": 0.0}, {"member": "F_O–La_Hf", "note": "It lies on site 1 of O's 4 kinds (1 Hf and 2 Zr at a mean 2.11 Å in the crystal). Its own record has further notes. HSE06's, DD-r²SCAN's and r²SCAN's rest on an extended curve.", "HSE06": 0.07, "DD-r²SCAN": 0.01, "HISS": 0.02}, {"member": "La_Hf–Mg_Hf", "note": "Its own record has further notes. HSE06's and DD-r²SCAN's rest on an extended curve.", "HSE06": 0.07, "DD-r²SCAN": 0.01, "HISS": 0.02}, {"member": "Al_Hf–La_Hf", "note": "Its own record has further notes. HSE06's and DD-r²SCAN's rest on an extended curve.", "HSE06": 0.08, "DD-r²SCAN": 0.01, "HISS": 0.02}, {"member": "Al_Zr–La_Hf", "note": "Its own record has further notes. Its +1 is a form that was reached from a neighbouring charge, 0.49 eV (9% of the gap) under the search's, and other members may have such a form uncounted. HSE06's, DD-r²SCAN's, HISS's and r²SCAN's rest on an extended curve.", "HSE06": 0.01, "DD-r²SCAN": 0.0, "HISS": 0.0, "r²SCAN": 0.08}, {"member": "La_Hf–Si_Hf", "note": "Its own record has further notes. HSE06's, DD-r²SCAN's and HISS's rest on an extended curve.", "DD-r²SCAN": 0.04, "HISS": 0.05}, {"member": "La_Hf–Sc_Hf", "note": "Its own record has further notes. HSE06's and DD-r²SCAN's rest on an extended curve.", "HSE06": 0.08, "DD-r²SCAN": 0.02, "HISS": 0.02}, {"member": "Ga_Hf–La_Hf", "note": "Its own record has further notes. HSE06's and DD-r²SCAN's rest on an extended curve.", "HSE06": 0.09, "DD-r²SCAN": 0.01, "HISS": 0.02}, {"member": "La_Hf–Sr_Hf", "note": "Its own record has further notes. HSE06's, DD-r²SCAN's and r²SCAN's rest on an extended curve.", "HSE06": 0.05, "DD-r²SCAN": 0.01, "HISS": 0.01}, {"member": "La_Hf–Y_Hf", "note": "Its own record has further notes. HSE06's, DD-r²SCAN's and r²SCAN's rest on an extended curve.", "HSE06": 0.06, "DD-r²SCAN": 0.01, "HISS": 0.02}, {"member": "La_Hf–Y_Zr", "note": "Its own record has further notes. HSE06's, DD-r²SCAN's and r²SCAN's rest on an extended curve.", "HSE06": 0.06, "DD-r²SCAN": 0.01, "HISS": 0.02}, {"member": "La_Hf–La_Hf", "note": "Its own record has further notes. HSE06's, DD-r²SCAN's and r²SCAN's rest on an extended curve.", "HSE06": 0.04, "DD-r²SCAN": 0.0, "HISS": 0.01}, {"member": "La_Hf–La_Zr", "note": "Its own record has further notes. HSE06's, DD-r²SCAN's and r²SCAN's rest on an extended curve.", "HSE06": 0.06, "DD-r²SCAN": 0.01, "HISS": 0.02}, {"member": "La_Hf–Ta_Hf", "note": "Its own record has further notes. HSE06's, DD-r²SCAN's, HISS's and r²SCAN's rest on an extended curve.", "HSE06": 0.09, "DD-r²SCAN": 0.01, "HISS": 0.03}, {"member": "La_Hf–W_Hf"}]}]}